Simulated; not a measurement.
{"formula": "Mo5Ge3", "space_group": "P6_3/mcm", "property": "relaxed structure and ground state", "method": {"name": "optB86b-vdW", "program": "VASP 6.6.1", "in_general": "The crystal is relaxed with density functional theory in VASP, a plane-wave PAW code, using optB86b-vdW, a nonlocal van der Waals functional, with spin. DFT starts from a learned potential's guess (PET-MAD or PET-OMat) where that lies near the starting structure, and from the starting structure too where the guess goes far. A few collinear magnetic orders are tried wherever a moment survives, and the relaxation keeps the starting symmetry unless such an order lowers it. All this is at 0 K, for perfectly ordered crystals, without zero-point energy, spin–orbit coupling or a Hubbard U. VASP gives the energies, forces and stresses, and our own optimiser moves the atoms and the cell, with the stress corrected for the finite cutoff."}, "values": {"volume_Å3_per_atom": 15.22, "density_g_per_cm3": 9.51, "formation_energy_eV_per_atom": -0.021, "band_gap_eV": 0.0, "magnetic_order": "none"}, "structure": {"cell": {"a": 7.415, "c": 5.115}, "sites": [["Mo", "4d", "1/3", "2/3", 0], ["Mo", "6g", 0.2311, 0, 0.25], ["Ge", "6g", 0.6057, 0, 0.25]], "relaxed_in": "optB86b-vdW", "starting_structure": "a calculated one from the Materials Project", "before_relaxation": {"space_group": "P6_3/mcm", "cell": {"a": 7.478, "c": 5.129}, "sites": [["Mo", "4d", "1/3", "2/3", 0], ["Mo", "6g", 0.2328, 0, 0.25], ["Ge", "6g", 0.6074, 0, 0.25]]}}, "notes_on_the_results": {"notes": ["Relaxed Mo₅Ge₃: space group P6_3/mcm, 16 atoms in the primitive cell, 15.22 Å³ per atom, 9.51 g/cm³", "Neighbours: Mo1 has 8 Mo (2 at 2.56 and 6 at 3.19 Å) and 6 Ge at 2.61 Å. Mo2 has 5 Ge (2 at 2.54, 1 at 2.78 and 2 at 2.83 Å) and 10 Mo (2 at 2.97, 4 at 3.08 and 4 at 3.19 Å). Ge has 9 Mo at 2.54 to 2.83 Å and 2 Ge at 3.00 Å.", "Formation energy: −0.021 eV per atom, from bcc Mo (space group Im-3m) and Ge (space group Fd-3m).", "Magnetism: no moments. No lower state came from starting with parallel or opposed spins.", "Band gap (optB86b-vdW): none, so it is a metal. The density of states at the Fermi level, averaged over about 0.1 eV, is 0.88 per eV per atom."]}, "run_times": {"this_calculation": ["The learned potential PET-MAD, first guess at the structure, which DFT may not use (16 atoms): 16 s on 4 vCPUs (Intel Xeon).", "VASP, optB86b-vdW single point, 10 runs (16 atoms): from 67 s (150 k-points, light settings) to 5.1 min (150 k-points, spin-polarised, light settings) on 32 vCPUs, summing to 27 min.", "The learned potential PET-OMat, finite-difference Hessian to precondition DFT's relaxation, 2 runs (16 atoms): 17 to 18 s each on 4 vCPUs (AMD EPYC).", "VASP, optB86b-vdW relaxation, 2 runs (16 atoms, 3 steps): 4.2 min (96 k-points) and 8.9 min (216 k-points) on 32 vCPUs.", "VASP, optB86b-vdW single point with band energies (16 atoms, 216 k-points, bands at 72 k-points): 5.2 min on 32 vCPUs (AMD EPYC).", "Together these used 24 vCPU-hours."]}}